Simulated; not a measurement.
{"formula": "Pd3PtAl3Si", "space_group": "R3", "property": "electric field gradients and quadrupole couplings", "method": {"name": "r²SCAN", "program": "our DFT code", "known_error": "These runs use's own PAW data, which differ from the ground state's."}, "notes": ["The gradients are for atoms at rest. Vzz is the tensor's principal value of largest size. A coupling is the size of eQVzz/h, for the isotope's tabulated quadrupole moment Q (Stone, IAEA, INDC(NDS)-0833, 2021).", "Spin–orbit coupling is left out, which can move the gradients at and beside Pt. In our tests it moved some heavy elements' by next to nothing, and Bi's in Bi₂Se₃ by over half.", "We haven't compared a gradient at Pt with measurement, so the known error doesn't cover it."], "caution": "Some of these results are doubtful; see the notes after them.", "structure": {"cell": {"a": 6.916, "c": 8.262}, "sites": [["Pd", "9b", 0.0374, 0.2638, 0], ["Pt", "3a", 0, 0, 0.5227], ["Al", "9b", 0.1089, 0.7077, 0.4279], ["Si", "3a", 0, 0, 0.2227]], "relaxed_in": "r²SCAN", "starting_structure": "a calculated one, made by putting other elements into a structure from the Materials Project or the Crystallography Open Database and relaxing it with the learned potential PET-OMat"}, "values": {"sites": {"Pd": {"Vzz_1e21_V_per_m2": -1.18, "asymmetry": 0.94, "isotope": "105Pd", "quadrupole_coupling_size_MHz": 18.8, "highest_NQR_line_MHz": 5.02}, "Pt": {"Vzz_1e21_V_per_m2": -3.75, "asymmetry": 0.0, "Vzz_axis": "along c (towards a neighbouring Si)"}, "Al": {"Vzz_1e21_V_per_m2": -1.46, "asymmetry": 0.53, "isotope": "27Al", "quadrupole_coupling_size_MHz": 5.19, "highest_NQR_line_MHz": 1.48}, "Si": {"Vzz_1e21_V_per_m2": -2.73, "asymmetry": 0.0}}}, "ground_state": {"method": "r²SCAN", "program": "our DFT code", "energy_above_hull_meV_per_atom": 18, "magnetic_order": "none"}, "notes_on_the_results": {"notes": ["By Löwdin's projections in our DFT code, Pt's d orbitals hold 9.05 electrons, and dxy + dx²−y² − (dxz + dyz)/2 − dz² is +0.08, with z along the axis of Vzz. These counts move charge from anions to cations, so they compare only between sites with like neighbours, and to about 0.03 electron. A positive imbalance makes Vzz more positive, but uneven p orbitals, which aren't counted, often outweigh it.", "The gradient at Pd and Pt is what is left of large parts that cancel. In our repeats of gradients over 0.3 × 10²¹ V/m² that passed our other checks, our DFT code's and VASP's sizes differed by over a quarter at 3 of 36 sites of Pd.", "At Pd, Al and Si, a coarser mesh of k-points may change the gradient by up to a quarter, or by 0.04 × 10²¹ V/m² where it is small.", "Where the asymmetry is near 1, Vzz's sign and axis say little."]}, "run_times": {"this_property": ["Our DFT code, r²SCAN single point with electric field gradients (8 atoms, 3,456 k-points): 1.8 min on 4 vCPUs (Intel Xeon).", "Our DFT code, r²SCAN single point with electric field gradients on a coarser k-mesh as a check (8 atoms, 2,000 k-points): 3.5 min on 4 vCPUs (Intel Xeon).", "Our DFT code, r²SCAN single point (8 atoms, 864 k-points): 26 s on 4 vCPUs (AMD EPYC).", "Together these used 23 vCPU-minutes."]}}